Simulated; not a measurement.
{"formula": "Sc2Ir12Si7", "space_group": "P-6", "property": "relaxed structure and formation energy", "method": {"name": "r²SCAN", "program": "our DFT code", "known_error": "On alloys and other crystals with few anions or none in our tests, it missed measured formation enthalpies by 0.05 eV per atom and volumes by 1.5% on average. Its competing phases and elements may have used any of our builds. Put on one zero, their energies agreed within 0.13 meV per atom in nine of ten, but about one magnetic run in fifty ended in another state."}, "notes": ["A learned potential took the relaxation's first steps, and DFT finished it. No distortion of lower symmetry was looked for, except any that an order of spins or orbitals brings, so the crystal may be unstable against one.", "The values with spin–orbit coupling rest on a further run, with no atom moved. All the others leave it out. In our tests on six compounds, our DFT code and VASP differed by 0.01 eV per atom on average in the coupling's effect on the formation energy.", "The hull is built from a list of measured and predicted phases of these elements, in the same method. Most of those were relaxed by a learned potential and then loosely by DFT, which in a few left the potential's cell as it was.", "In our tests the cohesive energies of 22 transition metals missed by 0.4 eV per atom on average, and a compound carries its elements' errors in proportion.", "The states at the Fermi level are averaged over about 0.1 eV.", "A label such as Sc1 counts that element's sites, in the structure's order.", "The formation energy is relative to hcp Sc (ferromagnetic in r²SCAN, unlike the real metal; the moments lower that metal by about 40 meV per Sc atom), fcc Ir and diamond Si."], "caution": "Some of these results are doubtful; see the notes after them.", "structure": {"cell": {"a": 9.644, "c": 3.806}, "sites": [["Sc", "1a", 0, 0, 0], ["Sc", "1d", "1/3", "2/3", 0.5], ["Ir", "3j", 0.1123, 0.4017, 0], ["Ir", "3j", 0.3947, 0.212, 0], ["Ir", "3k", 0.0487, 0.778, 0.5], ["Ir", "3k", 0.5273, 0.0829, 0.5], ["Si", "1e", "2/3", "1/3", 0], ["Si", "3j", 0.0751, 0.6241, 0], ["Si", "3k", 0.2577, 0.0412, 0.5]], "relaxed_in": "r²SCAN", "before_relaxation": {"source": "a calculated one from the Alexandria database", "space_group": "P-6", "cell": {"a": 9.706, "c": 3.833}, "sites": [["Sc", "1a", 0, 0, 0], ["Sc", "1d", "1/3", "2/3", 0.5], ["Ir", "3j", 0.1123, 0.4014, 0], ["Ir", "3j", 0.3941, 0.2124, 0], ["Ir", "3k", 0.0495, 0.7783, 0.5], ["Ir", "3k", 0.5275, 0.0839, 0.5], ["Si", "1e", "2/3", "1/3", 0], ["Si", "3j", 0.0756, 0.6238, 0], ["Si", "3k", 0.2574, 0.042, 0.5]]}}, "values": {"formation_energy_eV_per_atom": -0.851, "energy_above_hull_meV_per_atom": 0, "cohesive_energy_eV_per_atom": 6.86, "band_gap_eV": 0.0, "states_at_fermi_level_per_eV_per_atom": 0.26, "unenhanced_sommerfeld_coefficient_mJ_per_K2_per_mol_of_atoms": 0.62, "density_g_per_cm3": 14.05, "volume_Å3_per_atom": 14.6, "magnetic_order": "none", "formation_energy_with_spin_orbit_eV_per_atom": -0.825, "band_gap_with_spin_orbit_eV": 0.0, "states_at_fermi_level_with_spin_orbit_per_eV_per_atom": 0.26, "dimensions_of_bonding": 3, "is_polar": false, "nearest_neighbours_Å": {"Ir–Si": 2.28, "Sc–Si": 2.99}, "neighbours": {"Sc1": "6 Si at 2.99 Å and 12 Ir (6 at 3.07, 3 at 3.30 and 3 at 3.46 Å)", "Sc2": "6 Si at 3.00 Å and 12 Ir (6 at 3.04, 3 at 3.41 and 3 at 3.48 Å)", "Ir1": "4 Si (1 at 2.34, 1 at 2.35 and 2 at 2.52 Å), 5 Ir (1 at 2.76, 2 at 2.77 and 2 at 2.85 Å) and 3 Sc (2 at 3.04 and 1 at 3.46 Å)", "Ir2": "4 Si (1 at 2.28, 1 at 2.40 and 2 at 2.43 Å), 7 Ir at 2.76 to 2.91 Å and 1 Sc at 3.30 Å", "Ir3": "4 Si (1 at 2.32, 1 at 2.40 and 2 at 2.50 Å), 5 Ir (4 at 2.77 and 1 at 2.81 Å) and 3 Sc (2 at 3.07 and 1 at 3.41 Å)", "Ir4": "5 Si (1 at 2.42, 2 at 2.51 and 2 at 2.83 Å), 7 Ir at 2.81 to 2.91 Å and 1 Sc at 3.48 Å", "Si1": "9 Ir (3 at 2.28 and 6 at 2.83 Å)", "Si2 and Si3": "7 Ir at 2.32 to 2.52 Å and 2 Sc at 2.99 to 3.00 Å"}, "shortest_distances_of_other_pairs_Å": {"Si–Si": 3.51, "Sc–Sc": 3.81}, "lowest_mixture_of_other_formulas": [{"formula": "Sc5Ir19Si12", "space_group": "P-62m", "share_of_atoms": 0.63, "formation_energy_eV_per_atom": -0.964, "structure_is_by_analogy": true}, {"formula": "Ir3Si2", "space_group": "P-3m1", "share_of_atoms": 0.308, "formation_energy_eV_per_atom": -0.68, "structure_is_by_analogy": true}, {"formula": "ScIr7", "space_group": "Fm-3m", "share_of_atoms": 0.062, "formation_energy_eV_per_atom": -0.389, "structure_is_from": "Alexandria"}], "energy_above_that_mixture_meV_per_atom": -10}, "notes_on_the_results": {"notes": ["Another structure of this formula, one built by analogy with a form of Sc₂Ni₁₂Si₇, in space group P-3, lies 3 meV per atom below the crystal, which counts as a tie, and has nearly the same volume.", "The relaxed crystal is itself among the listed phases, one from Alexandria.", "No lower state came from starting with parallel or opposed spins."]}, "run_times": {"relaxation_and_ground_state": ["The learned potential PET-MAD, first guess at the structure, which DFT may not use (21 atoms): 17 s on 4 vCPUs (AMD EPYC).", "Our DFT code, r²SCAN single point, 3 runs (21 atoms): from 20 s (144 k-points, light settings) to 34 s (54 k-points, spin-polarised) on 4 vCPUs (AMD EPYC), summing to 78 s.", "Our DFT code, r²SCAN single point, 9 runs: from 12 s (21 atoms, 144 k-points, spin-polarised, light settings) to 85 s (42 atoms, 72 k-points, spin-polarised, light settings) on 16 vCPUs (AMD EPYC), summing to 6.0 min.", "Our DFT code, r²SCAN relaxation (21 atoms, 160 k-points, 6 steps): 22 s on 16 vCPUs (AMD EPYC).", "Our DFT code, r²SCAN single point with band energies (21 atoms, 160 k-points, bands at 113 k-points): 30 s on 16 vCPUs (Intel Xeon).", "Our DFT code, r²SCAN single point with density of states (21 atoms, 72 k-points, 576-point k-mesh for the density of states): 15 s on 16 vCPUs (AMD EPYC).", "Our DFT code, r²SCAN+SOC single point with density of states (21 atoms, 72 k-points, 576-point k-mesh for the density of states): 76 s on 16 vCPUs (Intel Xeon).", "Together these used 2.3 vCPU-hours."]}}